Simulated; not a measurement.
{"material": "Au₃In on Si(110)", "family": "metallic compounds on silicon and germanium", "design": {"semiconductor": "Si", "face": "(110)", "contact": "Au3In"}, "name": "Au₃In on Si(110)", "semiconductor": "Si", "semiconductor_face": "(110)", "contact": "Au3In", "contact_structure": "relaxed from COD 1510500", "contact_space_group": "Pmmn", "spin": "none, so any magnetic order is left out", "terminating_element": null, "segregated_element": null, "method": "Periodic cells of alternating semiconductor and contact, each with two interfaces and its own orientation of the contact, which takes the strain. The learned potential PET-MAD chose each cell's endings and arrangement. Our DFT code then relaxed all but the semiconductor's middle in r²SCAN (PAW, 480 eV). A barrier joins r²SCAN's Fermi level to the bulk's HSE06 band edges through the electrostatic potential in that middle, with spin–orbit coupling in the valence edge. It and the interface energy are means of the cell's two interfaces. The interface energy is against the bulk semiconductor and the strained contact, whose strain energy is the learned potential's, at the chemical potentials given, which are in the middle of any range that is left free, and against the pure element for any added atoms. That with no reservoir has each cell at the potentials that favour it least, of those that the two crystals allow. A relaxation has settled once its forces are under 0.12 eV/Å and the next step promises under 0.03 eV, or once they are under 0.35 eV/Å and two steps have gained under 0.03 eV.", "check_against_measurements": {"summary": "This method failed its comparison with measurements on such contacts. Against published barriers of 12 compound contacts on Si and Ge, half of them sputtered nitrides and most with one reading, it was 0.30 eV off (root mean square). The difference between two contacts was 0.36 eV off, which is worse than the 0.26 eV of predicting none, and had the right sign in only 7 of 18 pairs that differ by 0.2 eV or more. Three of the nitrides, including the worst miss, had an amorphous layer at the interface, which the calculation lacks, but it fails without them too. SiGe and interface energies are unchecked. So these values are this method's, and aren't known to be a real contact's.", "properties": {}}, "notes": ["every interface is clean and at 0 K; the search lets the outer 3 to 4 Å of each crystal mix, which for a reactive metal can take up most or all of the contact, as that may be only 11 Å thick", "the search is short and can miss the lowest arrangement, and the barriers have no image lowering or band bending", "the k-mesh is shifted to leave out the zone's centre, so states at a band's very edge aren't sampled; a negative barrier means that the Fermi level lies in the band, and its size is rough", "VASP supplied the band edges' small steps from the k-mesh to the true extrema, and the spin–orbit shift"], "electron_barrier_eV": 0.7, "hole_barrier_eV": 0.42, "hse06_band_gap_eV": 1.12, "interface_energy_J_per_m2": 0.45, "interface_energy_with_no_reservoir_J_per_m2": 0.53, "values_are": "means over the cells", "cells_without_a_result": 0, "barrier_standard_error_eV": 0.08, "barrier_standard_error_is": "from the 0.14 eV by which such a contact's cells usually scatter", "chemical_potentials_against_the_elements_eV": {"Si": 0.0, "Au": -0.1, "In": -0.29}, "cells": [{"contact_face": "(100)", "contact_strains_percent": [5.5, -4.3], "area_angstrom2": 62.8, "formula": "Au38In14Si78", "electron_barrier_eV": 0.7, "hole_barrier_eV": 0.42, "interface_energy_J_per_m2": 0.46, "k_mesh": [6, 2, 1], "largest_force_eV_per_angstrom": 0.056, "relaxation_settled": true, "thickest_mixed_layer_angstrom": 0.0, "contact_atoms": 52, "contact_atoms_over_3.6_angstrom_from_the_semiconductors": 40, "structure_from_the_learned_potential": {"lattice_angstrom": [[0.0, 5.44, 0.0], [-11.539, 0.0, 0.0], [1.376, -0.013, 41.7]], "species": ["Au", "In", "Au", "In", "Au", "Au", "Au", "Au", "Au", "Au", "Au", "Au", "In", "In", "Si", "Si", "Si", "Si", "Si", "Si", "Si", "Si", "Si", "Si", "Si", "Si", "Si", "Si", "Si", "Si", "Si", "Si", "Si", "Si", "Si", "Si", "Si", "Si", "Si", "Si", "Si", "Si", "Si", "Si", "Si", "Si", "Si", "Si", "Si", "Si", "Si", "Si", "Si", "Si", "Si", "Si", "Si", "Si", "Si", "Si", "Si", "Si", "Si", "Si", "Si", "Si", "Si", "Si", "Si", "Si", "Si", "Si", "Si", "Si", "Si", "Si", "Si", "Si", "Si", "Si", "Si", "Si", "Si", "Si", "Si", "Si", "Si", "Si", "Si", "Si", "Si", "Si", "In", "Au", "In", "Au", "Au", "Au", "Au", "Au", "Au", "Au", "Au", "Au", "In", "In", "In", "In", "Au", "Au", "Au", "Au", "Au", "Au", "In", "In", "Au", "Au", "Au", "Au", "Au", "Au", "In", "In", "Au", "Au", "Au", "Au", "Au", "Au"], "cartesian_positions_angstrom": [[-6.776, 0.771, -16.157], [-5.267, 3.556, -16.002], [-0.984, 0.656, -16.167], [-11.046, 3.233, -16.046], [-9.659, 0.404, -16.081], [-3.883, 0.9, -16.087], [-2.337, 3.504, -15.878], [-8.085, 3.419, -15.816], [-9.657, 2.014, -13.808], [-3.89, 4.8, -13.768], [-11.404, 5.075, -13.762], [-5.569, 1.749, -13.737], [-2.074, 1.488, -13.742], [-7.787, 5.42, -13.678], [-11.524, 4.114, -11.587], [-5.749, 2.71, -11.565], [-9.616, 2.747, -11.54], [-3.843, 4.074, -11.506], [-1.904, 2.761, -11.472], [-7.673, 4.055, -11.461], [0.009, 5.439, -9.639], [-5.764, 1.37, -9.629], [-9.61, 1.354, -9.641], [-3.839, 0.026, -9.618], [-1.904, 1.357, -9.6], [-7.68, 0.016, -9.591], [-9.612, 2.718, -7.71], [-5.764, 2.73, -7.702], [-3.84, 4.091, -7.699], [-11.53, 4.084, -7.706], [-1.916, 2.728, -7.688], [-7.689, 4.084, -7.682], [-1.918, 1.362, -5.768], [-9.614, 1.365, -5.776], [-5.765, 1.366, -5.776], [0.004, 0.0, -5.774], [-7.691, 0.006, -5.763], [-3.843, 0.005, -5.768], [0.0, 4.08, -3.846], [-7.693, 4.08, -3.846], [-3.846, 4.08, -3.846], [-9.616, 2.72, -3.846], [-5.77, 2.72, -3.846], [-1.923, 2.72, -3.846], [-9.616, 1.36, -1.923], [-5.77, 1.36, -1.923], [-1.923, 1.36, -1.923], [-7.693, 0.0, -1.923], [-3.846, 0.0, -1.923], [0.0, 0.0, -1.923], [-7.693, 4.08, 0.0], [-3.846, 4.08, 0.0], [0.0, 4.08, 0.0], [-5.77, 2.72, 0.0], [-1.923, 2.72, 0.0], [-9.616, 2.72, 0.0], [-5.77, 1.36, 1.923], [-1.923, 1.36, 1.923], [-9.616, 1.36, 1.923], [-3.846, 0.0, 1.923], [0.0, 0.0, 1.923], [-7.693, 0.0, 1.923], [-3.846, 4.08, 3.846], [0.0, 4.08, 3.846], [-7.693, 4.08, 3.846], [-1.923, 2.72, 3.846], [-9.616, 2.72, 3.846], [-5.77, 2.72, 3.846], [-1.93, 1.356, 5.767], [-9.619, 1.358, 5.77], [-5.769, 1.356, 5.765], [-0.007, -0.001, 5.769], [-7.694, -0.001, 5.769], [-3.85, -0.008, 5.782], [-5.768, 2.71, 7.691], [-7.691, 4.074, 7.692], [-0.014, 4.073, 7.692], [-9.623, 2.722, 7.694], [-1.936, 2.706, 7.699], [-3.85, 4.074, 7.718], [-7.699, 0.016, 9.601], [-9.625, 1.346, 9.602], [-5.762, 1.342, 9.608], [-11.549, 0.008, 9.605], [-1.944, 1.34, 9.622], [-3.855, 5.406, 9.676], [-7.72, 4.059, 11.477], [-5.786, 2.744, 11.484], [-1.929, 2.753, 11.495], [-11.528, 4.064, 11.492], [-9.625, 2.695, 11.514], [-3.861, 4.094, 11.66], [-6.263, 1.461, 13.706], [-11.273, 4.881, 13.712], [-1.534, 1.532, 13.764], [-7.987, 4.752, 13.744], [-9.545, 1.79, 13.721], [-3.88, 5.14, 13.802], [-1.098, 3.528, 15.879], [-6.718, 3.33, 15.898], [-11.159, 0.896, 16.09], [-5.389, 0.524, 16.142], [-8.281, 0.772, 16.129], [-2.539, 0.642, 16.159], [-3.912, 3.264, 16.043], [-9.701, 3.583, 15.969], [-1.069, 1.726, 18.45], [-6.807, 1.67, 18.46], [-11.139, 4.417, 18.396], [-5.362, 4.288, 18.495], [-8.245, 4.35, 18.406], [-2.479, 4.328, 18.488], [-9.716, 1.714, 18.459], [-3.946, 1.555, 18.536], [-9.717, 3.425, 20.813], [-3.931, 3.434, 20.884], [-1.046, 3.499, 20.85], [-6.829, 3.483, 20.852], [-11.15, 0.714, 20.819], [-5.393, 0.72, 20.907], [-8.255, 0.709, 20.803], [-2.468, 0.727, 20.888], [-1.034, 1.729, 23.242], [-6.853, 1.688, 23.271], [-11.154, 4.319, 23.23], [-5.386, 4.358, 23.266], [-8.28, 4.286, 23.207], [-2.487, 4.422, 23.289], [-9.68, 1.549, 23.202], [-3.923, 1.702, 23.238]]}, "structure_relaxed_in_r2scan": {"lattice_angstrom": [[0.0, 5.44, 0.0], [-11.539, 0.0, 0.0], [1.371, 0.023, 41.69]], "species": ["Au", "In", "Au", "In", "Au", "Au", "Au", "Au", "Au", "Au", "Au", "Au", "In", "In", "Si", "Si", "Si", "Si", "Si", "Si", "Si", "Si", "Si", "Si", "Si", "Si", "Si", "Si", "Si", "Si", "Si", "Si", "Si", "Si", "Si", "Si", "Si", "Si", "Si", "Si", "Si", "Si", "Si", "Si", "Si", "Si", "Si", "Si", "Si", "Si", "Si", "Si", "Si", "Si", "Si", "Si", "Si", "Si", "Si", "Si", "Si", "Si", "Si", "Si", "Si", "Si", "Si", "Si", "Si", "Si", "Si", "Si", "Si", "Si", "Si", "Si", "Si", "Si", "Si", "Si", "Si", "Si", "Si", "Si", "Si", "Si", "Si", "Si", "Si", "Si", "Si", "Si", "In", "Au", "In", "Au", "Au", "Au", "Au", "Au", "Au", "Au", "Au", "Au", "In", "In", "In", "In", "Au", "Au", "Au", "Au", "Au", "Au", "In", "In", "Au", "Au", "Au", "Au", "Au", "Au", "In", "In", "Au", "Au", "Au", "Au", "Au", "Au"], "cartesian_positions_angstrom": [[-6.818, 0.782, -16.12], [-5.287, 3.584, -16.033], [-1.016, 0.669, -16.135], [-11.05, 3.244, -16.058], [-9.672, 0.402, -16.06], [-3.885, 0.914, -16.055], [-2.34, 3.462, -15.862], [-8.096, 3.436, -15.819], [-9.68, 2.057, -13.815], [-3.921, 4.734, -13.771], [-11.371, 5.069, -13.75], [-5.546, 1.763, -13.755], [-2.095, 1.399, -13.675], [-7.803, 5.471, -13.634], [-11.531, 4.098, -11.589], [-5.753, 2.718, -11.588], [-9.609, 2.751, -11.544], [-3.829, 4.06, -11.501], [-1.9, 2.75, -11.457], [-7.673, 4.055, -11.453], [0.014, 5.434, -9.642], [-5.759, 1.375, -9.642], [-9.607, 1.354, -9.644], [-3.835, 0.025, -9.623], [-1.898, 1.349, -9.591], [-7.673, 0.02, -9.591], [-9.61, 2.717, -7.714], [-5.759, 2.729, -7.709], [-3.839, 4.087, -7.705], [-11.525, 4.08, -7.709], [-1.912, 2.729, -7.687], [-7.687, 4.079, -7.686], [-1.918, 1.362, -5.769], [-9.612, 1.362, -5.778], [-5.765, 1.365, -5.78], [0.006, -0.001, -5.779], [-7.689, 0.002, -5.767], [-3.842, 0.002, -5.774], [0.0, 4.08, -3.846], [-7.693, 4.08, -3.846], [-3.846, 4.08, -3.846], [-9.616, 2.72, -3.846], [-5.77, 2.72, -3.846], [-1.923, 2.72, -3.846], [-9.616, 1.36, -1.923], [-5.77, 1.36, -1.923], [-1.923, 1.36, -1.923], [-7.693, 0.0, -1.923], [-3.846, 0.0, -1.923], [0.0, 0.0, -1.923], [-7.693, 4.08, 0.0], [-3.846, 4.08, 0.0], [0.0, 4.08, 0.0], [-5.77, 2.72, 0.0], [-1.923, 2.72, 0.0], [-9.616, 2.72, 0.0], [-5.77, 1.36, 1.923], [-1.923, 1.36, 1.923], [-9.616, 1.36, 1.923], [-3.846, 0.0, 1.923], [0.0, 0.0, 1.923], [-7.693, 0.0, 1.923], [-3.846, 4.08, 3.846], [0.0, 4.08, 3.846], [-7.693, 4.08, 3.846], [-1.923, 2.72, 3.846], [-9.616, 2.72, 3.846], [-5.77, 2.72, 3.846], [-1.928, 1.359, 5.771], [-9.619, 1.362, 5.778], [-5.769, 1.358, 5.768], [-0.005, -0.0, 5.774], [-7.694, -0.0, 5.774], [-3.848, -0.005, 5.781], [-5.764, 2.719, 7.687], [-7.69, 4.077, 7.7], [-0.013, 4.076, 7.7], [-9.621, 2.731, 7.704], [-1.936, 2.714, 7.697], [-3.849, 4.079, 7.715], [-7.692, 0.027, 9.606], [-9.623, 1.35, 9.613], [-5.755, 1.349, 9.598], [-11.549, 0.019, 9.613], [-1.947, 1.345, 9.616], [-3.854, 5.404, 9.671], [-7.709, 4.071, 11.476], [-5.782, 2.754, 11.471], [-1.928, 2.765, 11.485], [-11.531, 4.069, 11.491], [-9.619, 2.718, 11.526], [-3.86, 4.098, 11.659], [-6.321, 1.424, 13.644], [-11.234, 4.858, 13.713], [-1.516, 1.482, 13.71], [-8.035, 4.712, 13.751], [-9.543, 1.819, 13.73], [-3.886, 5.153, 13.786], [-1.084, 3.505, 15.858], [-6.706, 3.303, 15.879], [-11.17, 0.93, 16.08], [-5.401, 0.559, 16.092], [-8.266, 0.803, 16.119], [-2.517, 0.65, 16.121], [-3.9, 3.31, 16.063], [-9.695, 3.611, 16.0], [-1.07, 1.718, 18.475], [-6.806, 1.63, 18.489], [-11.131, 4.433, 18.389], [-5.346, 4.239, 18.448], [-8.238, 4.34, 18.375], [-2.472, 4.308, 18.475], [-9.713, 1.734, 18.452], [-3.946, 1.518, 18.508], [-9.709, 3.441, 20.809], [-3.933, 3.439, 20.874], [-1.037, 3.518, 20.855], [-6.819, 3.509, 20.828], [-11.156, 0.737, 20.814], [-5.39, 0.742, 20.894], [-8.253, 0.717, 20.808], [-2.479, 0.742, 20.888], [-1.04, 1.716, 23.216], [-6.844, 1.658, 23.235], [-11.164, 4.3, 23.261], [-5.402, 4.359, 23.262], [-8.292, 4.235, 23.207], [-2.514, 4.432, 23.285], [-9.678, 1.513, 23.208], [-3.93, 1.723, 23.263]]}}, {"contact_face": "(110)", "contact_strains_percent": [5.5, 0.4], "area_angstrom2": 41.8, "formula": "Au24In10Si52", "electron_barrier_eV": 0.73, "hole_barrier_eV": 0.39, "interface_energy_J_per_m2": 0.49, "k_mesh": [6, 4, 1], "largest_force_eV_per_angstrom": 0.045, "relaxation_settled": true, "thickest_mixed_layer_angstrom": 0.0, "contact_atoms": 34, "contact_atoms_over_3.6_angstrom_from_the_semiconductors": 26, "structure_from_the_learned_potential": {"lattice_angstrom": [[0.0, 5.44, 0.0], [-7.693, 0.0, 0.0], [0.703, 2.656, 41.789]], "species": ["Au", "Au", "Au", "Au", "Au", "Au", "In", "In", "Si", "Si", "Si", "Si", "Si", "Si", "Si", "Si", "Si", "Si", "Si", "Si", "Si", "Si", "Si", "Si", "Si", "Si", "Si", "Si", "Si", "Si", "Si", "Si", "Si", "Si", "Si", "Si", "Si", "Si", "Si", "Si", "Si", "Si", "Si", "Si", "Si", "Si", "Si", "Si", "Si", "Si", "Si", "Si", "Si", "Si", "Si", "Si", "Si", "Si", "Si", "Si", "In", "Au", "In", "Au", "Au", "Au", "Au", "Au", "In", "In", "Au", "Au", "Au", "Au", "Au", "Au", "In", "In", "Au", "Au", "Au", "Au", "Au", "Au", "In", "In"], "cartesian_positions_angstrom": [[-1.171, 0.208, -16.308], [-5.042, 4.074, -16.294], [-3.93, 1.475, -15.703], [-7.554, 2.784, -15.576], [-0.113, 4.89, -13.828], [-3.98, 4.899, -13.803], [-1.888, 1.566, -13.831], [-5.907, 1.532, -13.722], [-3.833, 4.081, -11.585], [-7.667, 4.112, -11.569], [-1.903, 2.761, -11.505], [-5.756, 2.757, -11.441], [-3.837, 0.004, -9.656], [0.006, 0.012, -9.634], [-1.914, 1.358, -9.622], [-5.763, 1.349, -9.586], [-3.836, 4.09, -7.713], [-7.689, 4.08, -7.708], [-1.921, 2.72, -7.698], [-5.76, 2.726, -7.683], [-5.766, 1.362, -5.766], [-1.919, 1.362, -5.773], [-3.844, 0.002, -5.778], [0.003, -0.001, -5.777], [-3.846, 4.08, -3.846], [0.0, 4.08, -3.846], [-1.923, 2.72, -3.846], [-5.77, 2.72, -3.846], [-1.923, 1.36, -1.923], [-5.77, 1.36, -1.923], [0.0, 0.0, -1.923], [-3.846, 0.0, -1.923], [0.0, 4.08, 0.0], [-3.846, 4.08, 0.0], [-5.77, 2.72, 0.0], [-1.923, 2.72, 0.0], [-5.77, 1.36, 1.923], [-1.923, 1.36, 1.923], [-3.846, 0.0, 1.923], [0.0, 0.0, 1.923], [-3.846, 4.08, 3.846], [0.0, 4.08, 3.846], [-1.923, 2.72, 3.846], [-5.77, 2.72, 3.846], [-1.926, 1.361, 5.778], [-5.776, 1.361, 5.778], [-0.005, -0.003, 5.773], [-3.852, 0.0, 5.766], [-3.857, 4.076, 7.682], [-7.698, 4.077, 7.697], [-1.93, 2.718, 7.711], [-5.779, 2.711, 7.714], [-3.855, 0.013, 9.586], [-7.704, 5.437, 9.62], [-1.928, 1.348, 9.639], [-5.783, 1.355, 9.657], [-3.862, 4.043, 11.439], [-0.023, 4.037, 11.503], [-1.954, 2.69, 11.572], [-5.784, 2.722, 11.582], [-3.713, 5.254, 13.725], [-5.627, 1.914, 13.8], [-0.025, 5.257, 13.816], [-1.826, 1.908, 13.829], [-2.044, 4.019, 15.572], [-5.686, 5.338, 15.702], [-4.565, 2.742, 16.292], [-0.746, 1.146, 16.303], [-3.374, 0.327, 17.32], [-7.281, 3.607, 17.155], [-2.224, 2.896, 18.228], [-6.086, 1.12, 18.269], [-0.992, 0.138, 19.03], [-4.864, 3.854, 19.012], [-3.684, 1.118, 20.056], [-7.566, 2.924, 20.001], [-6.371, 0.129, 20.898], [-2.543, 3.888, 20.882], [-5.226, 2.898, 21.727], [-1.343, 1.09, 21.786], [-4.041, 0.174, 22.773], [-0.225, 3.886, 22.757], [-6.68, 1.123, 23.554], [-2.82, 2.901, 23.513], [-1.624, 0.403, 24.626], [-5.534, 3.7, 24.454]]}, "structure_relaxed_in_r2scan": {"lattice_angstrom": [[0.0, 5.44, 0.0], [-7.693, 0.0, 0.0], [0.688, 2.657, 41.708]], "species": ["Au", "Au", "Au", "Au", "Au", "Au", "In", "In", "Si", "Si", "Si", "Si", "Si", "Si", "Si", "Si", "Si", "Si", "Si", "Si", "Si", "Si", "Si", "Si", "Si", "Si", "Si", "Si", "Si", "Si", "Si", "Si", "Si", "Si", "Si", "Si", "Si", "Si", "Si", "Si", "Si", "Si", "Si", "Si", "Si", "Si", "Si", "Si", "Si", "Si", "Si", "Si", "Si", "Si", "Si", "Si", "Si", "Si", "Si", "Si", "In", "Au", "In", "Au", "Au", "Au", "Au", "Au", "In", "In", "Au", "Au", "Au", "Au", "Au", "Au", "In", "In", "Au", "Au", "Au", "Au", "Au", "Au", "In", "In"], "cartesian_positions_angstrom": [[-1.2, 0.201, -16.271], [-5.099, 4.027, -16.204], [-3.949, 1.443, -15.735], [-7.684, 2.773, -15.58], [-0.046, 4.92, -13.832], [-3.988, 4.972, -13.758], [-1.912, 1.541, -13.81], [-5.901, 1.645, -13.771], [-3.819, 4.066, -11.588], [-7.652, 4.114, -11.588], [-1.886, 2.752, -11.51], [-5.746, 2.755, -11.438], [-3.828, -0.002, -9.664], [0.01, 0.003, -9.644], [-1.906, 1.358, -9.621], [-5.758, 1.339, -9.589], [-3.834, 4.087, -7.72], [-7.687, 4.073, -7.714], [-1.919, 2.716, -7.699], [-5.755, 2.722, -7.689], [-5.765, 1.36, -5.768], [-1.919, 1.361, -5.772], [-3.841, -0.002, -5.781], [0.004, -0.003, -5.782], [-3.846, 4.08, -3.846], [0.0, 4.08, -3.846], [-1.923, 2.72, -3.846], [-5.77, 2.72, -3.846], [-1.923, 1.36, -1.923], [-5.77, 1.36, -1.923], [0.0, 0.0, -1.923], [-3.846, 0.0, -1.923], [0.0, 4.08, 0.0], [-3.846, 4.08, 0.0], [-5.77, 2.72, 0.0], [-1.923, 2.72, 0.0], [-5.77, 1.36, 1.923], [-1.923, 1.36, 1.923], [-3.846, 0.0, 1.923], [0.0, 0.0, 1.923], [-3.846, 4.08, 3.846], [0.0, 4.08, 3.846], [-1.923, 2.72, 3.846], [-5.77, 2.72, 3.846], [-1.928, 1.364, 5.784], [-5.775, 1.364, 5.784], [-0.005, 0.001, 5.774], [-3.852, -0.0, 5.77], [-3.861, 4.078, 7.693], [-7.698, 4.085, 7.702], [-1.929, 2.726, 7.719], [-5.783, 2.713, 7.726], [-3.856, 0.021, 9.596], [-7.708, 5.443, 9.627], [-1.931, 1.359, 9.651], [-5.786, 1.364, 9.672], [-3.866, 4.047, 11.448], [-0.033, 4.052, 11.521], [-1.96, 2.688, 11.598], [-5.794, 2.737, 11.597], [-3.71, 5.145, 13.791], [-5.613, 1.831, 13.769], [-0.002, 5.27, 13.822], [-1.879, 1.884, 13.845], [-1.918, 4.032, 15.602], [-5.662, 5.368, 15.755], [-4.504, 2.78, 16.221], [-0.719, 1.167, 16.285], [-3.345, 0.367, 17.305], [-7.218, 3.562, 17.163], [-2.188, 2.903, 18.232], [-6.047, 1.148, 18.311], [-0.966, 0.144, 18.982], [-4.857, 3.869, 18.963], [-3.685, 1.142, 20.039], [-7.574, 2.945, 20.011], [-6.363, 0.084, 20.9], [-2.547, 3.937, 20.837], [-5.225, 2.878, 21.702], [-1.337, 1.077, 21.727], [-4.053, 0.149, 22.776], [-0.252, 3.883, 22.752], [-6.722, 1.119, 23.504], [-2.864, 2.871, 23.426], [-1.692, 0.453, 24.571], [-5.573, 3.653, 24.431]]}}, {"contact_face": "(001)", "contact_strains_percent": [4.2, -6.1], "area_angstrom2": 83.7, "formula": "Au45In18Si104", "electron_barrier_eV": 0.68, "hole_barrier_eV": 0.43, "interface_energy_J_per_m2": 0.39, "rough_electron_barriers_at_the_semiconductors_upper_and_lower_faces_from_the_field_in_its_middle_eV": [0.76, 0.61], "k_mesh": [4, 4, 1], "largest_force_eV_per_angstrom": 0.065, "relaxation_settled": true, "thickest_mixed_layer_angstrom": 0.0, "contact_atoms": 63, "contact_atoms_over_3.6_angstrom_from_the_semiconductors": 47, "structure_from_the_learned_potential": {"lattice_angstrom": [[7.693, 0.0, 0.0], [0.0, 10.879, 0.0], [1.937, -0.006, 40.156]], "species": ["Au", "In", "In", "Au", "In", "Au", "In", "Au", "In", "Au", "Au", "Au", "In", "Au", "Au", "Si", "Si", "Si", "Si", "Si", "Si", "Si", "Si", "Si", "Si", "Si", "Si", "Si", "Si", "Si", "Si", "Si", "Si", "Si", "Si", "Si", "Si", "Si", "Si", "Si", "Si", "Si", "Si", "Si", "Si", "Si", "Si", "Si", "Si", "Si", "Si", "Si", "Si", "Si", "Si", "Si", "Si", "Si", "Si", "Si", "Si", "Si", "Si", "Si", "Si", "Si", "Si", "Si", "Si", "Si", "Si", "Si", "Si", "Si", "Si", "Si", "Si", "Si", "Si", "Si", "Si", "Si", "Si", "Si", "Si", "Si", "Si", "Si", "Si", "Si", "Si", "Si", "Si", "Si", "Si", "Si", "Si", "Si", "Si", "Si", "Si", "Si", "Si", "Si", "Si", "Si", "Si", "Si", "Si", "Si", "Si", "Si", "Si", "Si", "Si", "Si", "Si", "Si", "Si", "Au", "Au", "Au", "In", "In", "Au", "Au", "In", "In", "Au", "Au", "In", "In", "Au", "Au", "Au", "Au", "Au", "Au", "Au", "Au", "Au", "Au", "Au", "In", "In", "In", "Au", "Au", "Au", "Au", "Au", "Au", "In", "In", "In", "Au", "Au", "Au", "Au", "Au", "Au", "Au", "Au", "Au", "Au", "Au", "Au"], "cartesian_positions_angstrom": [[6.578, 9.054, -16.221], [1.475, 10.814, -15.946], [6.591, 3.614, -15.966], [4.06, 1.694, -15.939], [3.899, 7.073, -15.846], [1.324, 5.34, -15.847], [2.837, 3.584, -14.342], [1.77, 7.304, -13.852], [4.082, 10.756, -13.804], [6.139, 1.788, -13.842], [5.887, 7.786, -13.88], [7.482, 10.078, -13.796], [7.33, 5.454, -13.582], [1.507, 1.323, -13.43], [4.24, 5.692, -13.276], [5.825, 2.66, -11.616], [1.908, 8.15, -11.624], [3.93, 4.063, -11.537], [1.944, 2.751, -11.535], [3.823, 9.506, -11.499], [5.765, 8.199, -11.497], [0.016, 9.529, -11.481], [7.696, 4.056, -11.422], [1.938, 6.802, -9.672], [5.778, 1.366, -9.651], [3.846, 5.426, -9.614], [3.851, 0.024, -9.613], [1.943, 1.389, -9.609], [5.764, 6.778, -9.625], [0.017, 0.046, -9.607], [0.008, 5.463, -9.57], [1.935, 8.158, -7.725], [5.773, 2.727, -7.711], [5.774, 8.168, -7.711], [3.851, 9.527, -7.7], [0.013, 9.525, -7.708], [1.929, 2.734, -7.675], [3.851, 4.085, -7.68], [7.698, 4.087, -7.67], [5.774, 6.81, -5.777], [5.775, 1.362, -5.781], [1.927, 6.807, -5.783], [1.926, 1.357, -5.766], [0.002, -0.004, -5.772], [0.001, 5.448, -5.756], [3.85, 0.0, -5.769], [3.852, 5.448, -5.764], [0.0, 9.519, -3.846], [0.0, 4.08, -3.846], [3.846, 9.519, -3.846], [3.846, 4.08, -3.846], [1.923, 2.72, -3.846], [1.923, 8.159, -3.846], [5.77, 2.72, -3.846], [5.77, 8.159, -3.846], [1.923, 1.36, -1.923], [1.923, 6.8, -1.923], [5.77, 1.36, -1.923], [5.77, 6.8, -1.923], [3.846, 5.44, -1.923], [3.846, 0.0, -1.923], [0.0, 5.44, -1.923], [0.0, 0.0, -1.923], [3.846, 4.08, 0.0], [3.846, 9.519, 0.0], [0.0, 4.08, 0.0], [0.0, 9.519, 0.0], [5.77, 8.159, 0.0], [5.77, 2.72, 0.0], [1.923, 8.159, 0.0], [1.923, 2.72, 0.0], [5.77, 6.8, 1.923], [5.77, 1.36, 1.923], [1.923, 6.8, 1.923], [1.923, 1.36, 1.923], [0.0, 0.0, 1.923], [0.0, 5.44, 1.923], [3.846, 0.0, 1.923], [3.846, 5.44, 1.923], [0.0, 9.519, 3.846], [0.0, 4.08, 3.846], [3.846, 9.519, 3.846], [3.846, 4.08, 3.846], [1.923, 2.72, 3.846], [1.923, 8.159, 3.846], [5.77, 2.72, 3.846], [5.77, 8.159, 3.846], [1.925, 1.362, 5.775], [1.922, 6.797, 5.769], [5.759, 1.355, 5.774], [5.765, 6.797, 5.772], [3.844, 5.434, 5.777], [3.842, -0.006, 5.774], [-0.006, 5.432, 5.768], [-0.005, 0.006, 5.764], [7.667, 4.033, 7.664], [-0.012, 9.518, 7.677], [1.922, 8.175, 7.681], [5.761, 8.156, 7.701], [1.932, 2.722, 7.708], [3.856, 4.087, 7.719], [3.848, 9.533, 7.715], [5.745, 2.675, 7.729], [7.679, 5.399, 9.557], [1.885, 6.767, 9.558], [0.004, 10.874, 9.602], [1.914, 1.356, 9.638], [5.793, 6.813, 9.645], [3.839, 5.463, 9.646], [3.815, 10.847, 9.689], [5.766, 1.354, 9.715], [3.734, 9.301, 11.501], [5.828, 8.264, 11.528], [3.83, 4.08, 11.572], [0.098, 9.607, 11.578], [1.856, 2.707, 11.579], [1.775, 7.922, 11.585], [0.042, 4.223, 11.591], [5.817, 2.794, 11.627], [0.868, 6.075, 13.019], [0.685, 0.579, 13.059], [3.625, 5.197, 13.692], [5.844, 6.837, 13.693], [3.336, 10.574, 13.701], [5.732, 1.589, 13.711], [2.872, 2.392, 13.867], [2.122, 7.273, 15.15], [7.008, 10.428, 15.262], [7.211, 5.073, 15.397], [4.627, 8.862, 15.498], [4.896, 3.445, 15.7], [0.439, 2.518, 15.23], [7.208, 7.843, 16.131], [1.992, 9.853, 16.1], [2.219, 4.456, 16.2], [4.436, 0.758, 16.178], [4.564, 6.196, 16.319], [3.353, 2.552, 18.065], [5.862, 9.939, 18.062], [0.859, 6.245, 17.999], [6.025, 4.511, 18.098], [0.633, 0.917, 17.518], [3.316, 8.004, 18.118], [3.22, 10.756, 18.828], [5.976, 7.242, 18.887], [0.804, 3.453, 18.825], [6.005, 1.774, 18.816], [0.775, 9.078, 18.741], [3.347, 5.275, 18.945], [2.173, 1.761, 20.68], [4.597, 8.986, 20.72], [7.211, 5.35, 20.671], [4.709, 3.507, 20.692], [7.235, 10.766, 20.673], [2.012, 7.243, 20.712], [4.756, 0.786, 21.612], [7.098, 8.062, 21.597], [2.09, 4.506, 21.567], [7.299, 2.587, 21.562], [2.11, 9.976, 21.582], [4.581, 6.238, 21.572], [3.411, 2.65, 23.299], [5.876, 9.781, 23.611], [0.728, 6.299, 23.406], [5.969, 4.439, 23.304], [0.924, 0.925, 23.532], [3.372, 8.062, 23.442]]}, "structure_relaxed_in_r2scan": {"lattice_angstrom": [[7.693, 0.0, 0.0], [0.0, 10.879, 0.0], [1.948, 0.026, 40.045]], "species": ["Au", "In", "In", "Au", "In", "Au", "In", "Au", "In", "Au", "Au", "Au", "In", "Au", "Au", "Si", "Si", "Si", "Si", "Si", "Si", "Si", "Si", "Si", "Si", "Si", "Si", "Si", "Si", "Si", "Si", "Si", "Si", "Si", "Si", "Si", "Si", "Si", "Si", "Si", "Si", "Si", "Si", "Si", "Si", "Si", "Si", "Si", "Si", "Si", "Si", "Si", "Si", "Si", "Si", "Si", "Si", "Si", "Si", "Si", "Si", "Si", "Si", "Si", "Si", "Si", "Si", "Si", "Si", "Si", "Si", "Si", "Si", "Si", "Si", "Si", "Si", "Si", "Si", "Si", "Si", "Si", "Si", "Si", "Si", "Si", "Si", "Si", "Si", "Si", "Si", "Si", "Si", "Si", "Si", "Si", "Si", "Si", "Si", "Si", "Si", "Si", "Si", "Si", "Si", "Si", "Si", "Si", "Si", "Si", "Si", "Si", "Si", "Si", "Si", "Si", "Si", "Si", "Si", "Au", "Au", "Au", "In", "In", "Au", "Au", "In", "In", "Au", "Au", "In", "In", "Au", "Au", "Au", "Au", "Au", "Au", "Au", "Au", "Au", "Au", "Au", "In", "In", "In", "Au", "Au", "Au", "Au", "Au", "Au", "In", "In", "In", "Au", "Au", "Au", "Au", "Au", "Au", "Au", "Au", "Au", "Au", "Au", "Au"], "cartesian_positions_angstrom": [[6.57, 9.027, -16.206], [1.502, 10.792, -15.898], [6.611, 3.571, -15.965], [4.087, 1.675, -15.964], [3.864, 7.054, -15.839], [1.334, 5.326, -15.84], [2.818, 3.532, -14.33], [1.808, 7.226, -13.806], [4.034, 10.775, -13.777], [6.1, 1.801, -13.824], [5.868, 7.763, -13.871], [7.422, 10.123, -13.807], [7.345, 5.481, -13.584], [1.497, 1.29, -13.37], [4.242, 5.64, -13.292], [5.813, 2.664, -11.617], [1.92, 8.147, -11.625], [3.921, 4.051, -11.531], [1.926, 2.773, -11.532], [3.825, 9.504, -11.493], [5.774, 8.217, -11.502], [0.035, 9.526, -11.514], [7.676, 4.069, -11.431], [1.94, 6.81, -9.671], [5.777, 1.366, -9.656], [3.847, 5.428, -9.62], [3.85, 0.024, -9.612], [1.936, 1.391, -9.617], [5.764, 6.786, -9.632], [0.014, 0.039, -9.63], [0.01, 5.468, -9.572], [1.933, 8.156, -7.728], [5.775, 2.726, -7.719], [5.771, 8.174, -7.72], [3.845, 9.53, -7.699], [0.012, 9.525, -7.722], [1.929, 2.733, -7.684], [3.852, 4.084, -7.688], [7.698, 4.089, -7.673], [5.773, 6.813, -5.783], [5.774, 1.365, -5.785], [1.926, 6.808, -5.784], [1.924, 1.358, -5.771], [0.002, -0.006, -5.781], [0.001, 5.449, -5.76], [3.851, 0.003, -5.77], [3.851, 5.448, -5.77], [0.0, 9.519, -3.846], [0.0, 4.08, -3.846], [3.846, 9.519, -3.846], [3.846, 4.08, -3.846], [1.923, 2.72, -3.846], [1.923, 8.159, -3.846], [5.77, 2.72, -3.846], [5.77, 8.159, -3.846], [1.923, 1.36, -1.923], [1.923, 6.8, -1.923], [5.77, 1.36, -1.923], [5.77, 6.8, -1.923], [3.846, 5.44, -1.923], [3.846, 0.0, -1.923], [0.0, 5.44, -1.923], [0.0, 0.0, -1.923], [3.846, 4.08, 0.0], [3.846, 9.519, 0.0], [0.0, 4.08, 0.0], [0.0, 9.519, 0.0], [5.77, 8.159, 0.0], [5.77, 2.72, 0.0], [1.923, 8.159, 0.0], [1.923, 2.72, 0.0], [5.77, 6.8, 1.923], [5.77, 1.36, 1.923], [1.923, 6.8, 1.923], [1.923, 1.36, 1.923], [0.0, 0.0, 1.923], [0.0, 5.44, 1.923], [3.846, 0.0, 1.923], [3.846, 5.44, 1.923], [0.0, 9.519, 3.846], [0.0, 4.08, 3.846], [3.846, 9.519, 3.846], [3.846, 4.08, 3.846], [1.923, 2.72, 3.846], [1.923, 8.159, 3.846], [5.77, 2.72, 3.846], [5.77, 8.159, 3.846], [1.927, 1.365, 5.786], [1.921, 6.798, 5.777], [5.758, 1.357, 5.78], [5.765, 6.799, 5.779], [3.845, 5.434, 5.783], [3.844, -0.006, 5.778], [-0.006, 5.429, 5.775], [-0.004, 0.006, 5.77], [7.666, 4.035, 7.679], [-0.01, 9.522, 7.687], [1.921, 8.176, 7.692], [5.765, 8.157, 7.71], [1.935, 2.725, 7.725], [3.859, 4.09, 7.73], [3.848, 9.532, 7.721], [5.746, 2.673, 7.74], [7.679, 5.393, 9.578], [1.88, 6.775, 9.578], [0.005, 10.865, 9.617], [1.919, 1.348, 9.652], [5.8, 6.82, 9.657], [3.839, 5.481, 9.649], [3.823, 10.841, 9.696], [5.772, 1.35, 9.722], [3.738, 9.297, 11.515], [5.83, 8.262, 11.549], [3.857, 4.101, 11.572], [0.106, 9.601, 11.596], [1.887, 2.729, 11.578], [1.78, 7.931, 11.613], [0.037, 4.19, 11.601], [5.808, 2.785, 11.632], [0.87, 6.053, 13.008], [0.683, 0.597, 13.038], [3.633, 5.226, 13.668], [5.905, 6.833, 13.704], [3.332, 10.584, 13.69], [5.735, 1.58, 13.707], [2.857, 2.4, 13.87], [2.114, 7.254, 15.153], [7.034, 10.465, 15.33], [7.206, 5.055, 15.42], [4.646, 8.886, 15.572], [4.886, 3.448, 15.756], [0.427, 2.513, 15.23], [7.231, 7.836, 16.081], [1.993, 9.844, 16.03], [2.207, 4.462, 16.174], [4.42, 0.755, 16.148], [4.537, 6.205, 16.254], [3.278, 2.532, 18.062], [5.767, 9.931, 18.131], [0.831, 6.203, 18.009], [6.027, 4.553, 18.126], [0.731, 0.941, 17.533], [3.347, 8.026, 18.136], [3.15, 10.736, 18.866], [5.996, 7.255, 18.908], [0.776, 3.448, 18.863], [5.976, 1.791, 18.594], [0.731, 9.054, 18.555], [3.354, 5.283, 18.876], [2.212, 1.789, 20.749], [4.615, 8.972, 20.821], [7.221, 5.376, 20.733], [4.712, 3.481, 20.621], [7.244, 10.793, 20.539], [2.019, 7.24, 20.656], [4.802, 0.807, 21.537], [7.181, 8.1, 21.523], [2.107, 4.542, 21.536], [7.296, 2.566, 21.465], [2.054, 9.969, 21.471], [4.558, 6.206, 21.515], [3.418, 2.65, 23.296], [5.89, 9.791, 23.576], [0.696, 6.296, 23.508], [5.994, 4.428, 23.245], [0.955, 0.915, 23.514], [3.367, 8.09, 23.411]]}}], "notes_on_the_results": {"notes": ["the search could add or remove atoms at the chemical potentials given, as if from a reservoir, and the interface energy includes what that gained; had the two crystals been their only source, with pure elements left over, the same cells would give 0.53 J/m², or less if those elements reacted in turn"]}, "run_times": ["structure search with the learned potential PET-MAD, 3 runs (86 to 167 atoms): 608 to 1,016 s each on 16 vCPUs (AMD EPYC).", "r²SCAN relaxation in our DFT code, 3 runs (86 to 167 atoms): 107 to 566 s each on 16 vCPUs (AMD EPYC, Intel Xeon).", "r²SCAN single point in our DFT code (130 atoms): 326 s on 16 vCPUs (AMD EPYC).", "r²SCAN single point in our DFT code, 2 runs (86 to 167 atoms): 105 to 543 s each on 16 vCPUs (AMD EPYC, Intel Xeon)."]}